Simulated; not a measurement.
{"material": "amorphous Nb₁₁Te₈₉ oxide", "family": "optical oxide films and glasses", "design": {"base": "Te", "second": "Nb", "second_percent": 11, "third": null, "third_percent": 0, "fourth": null, "fourth_percent": 0}, "nominal_atomic_percent": {"Nb": 3.6, "O": 67.27, "Te": 29.13}, "method": "The learned potential PET-MAD-S 1.6 cooled 6 melts of about 100 atoms (starting temperature 2500 to 2900 K) at 55 to 65 K/ps, with its pressure corrected to DFT's, to 45% of their starting temperature, and then to 300 K in a few ps. r²SCAN+rVV10 then relaxed each glass's atoms and volume at 0 K. Springs kept the hot anions from pairing. So fast a quench leaves more disorder than a real glass has, and the composition may really crystallise or unmix. VASP then calculated the cells in r²SCAN+rVV10 at one k-point, without spin. A cell counts as relaxed if no force is over 0.15 eV/Å. A learned potential proposes how the ions follow a strain or a field, and directions in which it slides are pinned. That can leave one cell's modulus a fifth too high. The moduli are Voigt's averages, an upper bound. Neighbours are counted within 1.32 times the cation's usual distance to its three nearest anions, and their means are over the cations. The mean bond length averages each kind of bond's median. The formation energy is from the elements' crystals and molecules, whose runs had their own cutoff and k-meshes, with no correction. The electrons' responses are plain r²SCAN's. The spectrum is of independent electrons on a finer mesh, with the empty bands raised by HSE06's shift. Tauc's line is fitted where α is 30,000 to 200,000 per cm, and no gap is given where it ends well below the cells' lowest transitions. The index is at 633 nm, from ε∞ in a finite field, with that spectrum's dispersion.", "check_against_measurements": {"summary": "Against measurements on dense films and bulk glasses of oxides and oxynitrides, this method's mean error, and its root-mean-square error in a change, were: density 1% low and 5% (45 cases); Young's modulus 18% low and 21% (29 cases); index 1% high and 3% (34 cases); dielectric constant κ 3% low and 37% (76 cases); Tauc gap 13% low and 23% (31 cases, and 1 with no value). Over amorphous materials of all sorts, they were 1% high and 2% for 50 bond lengths, and 1% high and 13% for 53 coordination numbers. No formation energy or thermal conductivity was compared.", "properties": {"density": {"bar": "met", "least_change_taken_as_resolved": "12%"}, "Young's modulus": {"bar": "missed, with an error in a change of 21% (23% among films), against a bar of 11% and 64% for predicting no change", "least_change_taken_as_resolved": "26%"}, "refractive index": {"bar": "missed, with an error in a change of 4.1% among films, against a bar of 3.5% and 19% for predicting no change", "least_change_taken_as_resolved": "7%"}, "dielectric constant κ": {"bar": "missed, with an error in a change of 37% (45% among films), against a bar of 15% and 90% for predicting no change", "least_change_taken_as_resolved": "57%"}, "Tauc gap": {"bar": "missed, with an error in a change of 23%, against a bar of 9% and 39% for predicting no change", "least_change_taken_as_resolved": "26%"}, "mean bond length": {"bar": "missed, with an error in a change of 2.7% among films, against a bar of 2% and 22% for predicting no change", "least_change_taken_as_resolved": "4%"}, "mean coordination number": {"bar": "missed, with an error in a change of 13% (15% among films), against a bar of 10% and 69% for predicting no change", "least_change_taken_as_resolved": "17%"}}}, "density_g_per_cm3": {"mean": 5.436, "standard_error": 0.016, "cells": 6}, "youngs_modulus_gpa": {"mean": 43.889, "standard_error": 3.414, "cells": 6}, "refractive_index": {"mean": 2.195, "standard_error": 0.013, "cells": 4}, "static_dielectric_constant": {"mean": 24.612, "standard_error": 1.507, "cells": 4}, "tauc_gap_ev": {"mean": 3.599, "standard_error": 0.051, "cells": 4}, "mean_coordination": {"mean": 4.228, "standard_error": 0.016, "cells": 6}, "mean_bond_length_angstrom": {"mean": 1.959, "standard_error": 0.007, "cells": 6}, "formation_energy_ev_per_atom": {"mean": -1.317, "standard_error": 0.022, "cells": 6}, "reuss_lower_bound_on_youngs_modulus_gpa": 35.79, "neighbours": {"Nb": {"O": {"number": 5.818, "median_distance_angstrom": 1.991}}, "O": {"Nb": {"number": 0.316, "median_distance_angstrom": 1.991}, "Te": {"number": 1.741, "median_distance_angstrom": 1.953}}, "Te": {"O": {"number": 4.029, "median_distance_angstrom": 1.953}}}, "spectrum": {"note": "Near and below the gap it includes the defect states that so fast a quench leaves.", "photon_energy_ev": [2.6, 3.1, 3.6, 4.1, 4.6, 5.1, 5.6, 6.1, 6.6], "epsilon_2": [0.0, 0.0, 0.026, 0.637, 2.129, 3.638, 5.287, 6.04, 5.964]}, "notes_on_the_results": {"remarks": ["HSE06's highest filled and lowest empty levels at Γ, which may be a defect's, lie 3.78, 3.66, 3.85, 3.74 eV apart in the cells. It puts the six levels on each side of the gap 0.88 eV further apart, on average, than r²SCAN does.", "Tauc's line is fitted to the cells' mean r²SCAN spectrum of independent electrons, raised by that much, where α is 30,000 to 200,000 cm⁻¹. α first reaches 10,000 cm⁻¹ at 3.80 eV and 100,000 cm⁻¹ at 4.35 eV.", "The cells' own indices are 2.182, 2.216, 2.218, 2.166, and those cells' mean density is 5.419 g/cm³."]}, "run_times": ["melt and quench on the learned potential PET-MAD-S 1.6 (with VASP's single points, to correct its pressure), 6 runs (97 to 101 atoms): 5,233 to 8,472 s each on 4 vCPUs (AMD EPYC).", "r²SCAN+rVV10 relaxation in VASP, 6 runs (97 to 101 atoms): 429 to 2,469 s each on 16 vCPUs (AMD EPYC, Intel Xeon).", "r²SCAN response to a field in VASP, 4 runs (97 to 101 atoms): 1,454 to 2,939 s each on 16 vCPUs (AMD EPYC, Intel Xeon).", "r²SCAN+rVV10 force constants in VASP, 4 runs (97 to 101 atoms): 435 to 937 s each on 16 vCPUs (AMD EPYC, Intel Xeon).", "r²SCAN+rVV10 elastic constants in VASP, 6 runs (97 to 101 atoms): 847 to 1,670 s each on 16 vCPUs (AMD EPYC, Intel Xeon).", "HSE06 levels in VASP, 4 runs (97 to 101 atoms): 206 to 211 s each on 16 vCPUs (AMD EPYC, Intel Xeon).", "r²SCAN optical spectrum in VASP, 4 runs (97 to 101 atoms): 870 to 1,493 s each on 16 vCPUs (AMD EPYC, Intel Xeon)."]}